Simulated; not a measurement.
{"formula": "InP", "crystal": "InP", "space_group": "F-43m", "property": "how much a point defect lowers the lattice thermal conductivity", "of": {"defect": "Si between the atoms", "charge": 2, "unpaired_electrons": 0, "masses_amu": {"Si": 28.1}, "1e20_per_cm3_as_percent_of_the_atoms": 0.26}, "series": ["Defects between the atoms in InP, at a charge of +2, as scatterers of heat", "Si between the atoms in InP, at each charge, as a scatterer of heat", "Si between the atoms in different crystals, at a charge of +2, as a scatterer of heat"], "method": {"programs": "VASP 6.6.1 for the forces, phono3py 4.13 for three-phonon scattering and the Boltzmann equation, FourPhonon 1.3 for four-phonon scattering, and our own scripts for the sum over the three lowest branches, isotope scattering (by Tamura's formula), relaxations, force constants and T-matrix", "steps": ["The defect's spin and starting structure were taken from a separate search of ours in VASP, among several structures.", "It was relaxed in r²SCAN in supercells of 64 and 216 sites, and from r²SCAN's structure in HSE06 and in PBEsol in 64, each at that method's own lattice constants, in a uniform background charge. Since one k-point can distort a defect in the small supercell, r²SCAN relaxed it there with 4 symmetric ones, and the force that one alone then leaves was taken out of the other two methods' relaxations. Its distances and stretching constants are given for the large supercell in r²SCAN, and for the small one in the other two.", "In each of those, force constants were calculated for the guest and its first neighbours, and for any far-moved or spin-bearing atoms and their neighbours, by moves of ±0.02 Å, with symmetry used for equivalent atoms. HSE06 and PBEsol take the change from the small supercell to the large one from r²SCAN. Further out, to about 12 Å, the change in the force constants comes from the defect's strain and the pure crystal's third-order constants.", "Each phonon's rate of scattering is the T-matrix's, which holds to all orders for one defect in an endless crystal (after Mingo and others, 2010). It's averaged over the defect's orientations, multiplied by the concentration, and added to the phonon's other rates. A rate that is given for a frequency is a weighted mean over the phonons within about 12% of it, each scaled to it as the fourth power (or within about 20% and as the square, for the pure crystal's). So near a sharp resonance it can be far from the rate at that very frequency. Mass and bonds interfere, so their separate parts don't add up to the whole. A resonance here is a frequency at which one scattering channel's phase shift rises through an odd multiple of π/2, where that channel scatters as strongly as it can. It may be sharp or very broad, and is counted only if the shift goes on by at least 0.1π before it falls back. The shifts are found with the crystal's spectrum smoothed over about 0.2% of its highest frequency, so a resonance that needs a sharper feature of that spectrum, such as a flat band's edge, isn't counted. In 200 tests on coarser grids of frequencies and wavevectors, 96% gave the same result within 3%. In the others the lowest resonance moved by up to 60%, or was found on only one grid.", "The pure crystal was relaxed in each method, at 0 K and with no thermal expansion. HSE06's was relaxed in r²SCAN with the hybrid's change in the forces and stress added, as found in a supercell of 64 atoms.", "Its harmonic force constants come from moving each atom by ±0.02 Å, in r²SCAN in a supercell of 216 atoms. HSE06's and PBEsol's are those, plus the method's own difference from r²SCAN in 64 atoms. Each supercell has one k-point, away from Γ, and a cutoff of 420 eV. The host's In has its d shell in the PAW core. The dipoles' long-range part has VASP's Born charges in PBEsol, and the electronic permittivity in r²SCAN from our DFT code. It's multiplied by 1.01 in HSE06 and 0.87 in PBEsol, as fitted to their distant force constants.", "Its third- and fourth-order constants were fitted to the forces in small, randomly shaken supercells, in r²SCAN and in PBEsol. HSE06 has no fit of its own. It takes r²SCAN's, with the third order multiplied by 1.04, the ratio of the two methods' cubic forces in one shaken supercell.", "The conductivity is the lattice's alone, with three-phonon, four-phonon and natural isotope scattering, and is a mean over directions unless one is named. Relaxation times were summed over a mesh of 29,791 wavevectors, except in the three lowest branches, which our own script summed over 6,000 distinct ones that crowd towards Γ. There the three- and four-phonon rates are interpolated, with the three-phonon ones near Γ calculated on meshes two and four times as fine. For longer waves than were calculated, both are taken to fall as the square of the frequency. What the full solution of the Boltzmann equation adds to the relaxation times' result was taken from a mesh of 9,261 wavevectors, and the tunnelling between branches was added."], "known_error": "This method missed our pass mark against measurements at 300 K. For 11 impurities that give few free carriers, r²SCAN's added thermal resistivity is typically off by a factor of 1.6, either way, where the mark was 1.5. The worst three are off by 2.5 to 3, and the conductivity itself typically by 22%. Of 21 pairs of their samples that differ clearly, 15 are in the right order. A twelfth impurity gave no result. No interstitial is in that check. It's much worse for dopants that give free carriers. For five in Si, 3C-SiC and GaN, the measured added resistivity is typically four times r²SCAN's, and can be far more, probably because the carriers' own scattering is left out. So these values aren't those of a crystal with that many free carriers. The change in the force constants is cut off beyond the nearest atoms, in every method alike. Against r²SCAN's own forces for a frozen sound wave, on ten dopants, that put the bonds' part of the scattering off by about 10% in the middle of the acoustic band, and by a typical factor of 1.5 (2.7 at worst) at the lowest frequencies tested, either way. Against published calculations of 12 defects, r²SCAN's added resistivity is within 40% for nine. For three shallow dopants it's about two to four times smaller than theirs, which we haven't explained."}, "results": {"r²SCAN": {"mean_conductivity_at_300_K_without_free_carriers_W_per_m_K": {"pure": 63.4, "1e17 per cm³": 63.2, "1e18 per cm³": 61.3, "1e19 per cm³": 49.7, "1e20 per cm³": 26.5, "1e21 per cm³": 13.5}, "defects_per_cm3_that_lower_it_by": {"a tenth": 3.5e+18, "half": 5.7e+19}, "with_1e20_defects_per_cm3": {"fall_at_300_K_percent": 58, "added_thermal_resistivity_at_300_K_m_K_per_kW": 22, "conductivity_at_300_K_with_part_of_the_scattering_W_per_m_K": {"the change of the bonds alone, as if the guest had no mass": 27.1}, "other_conductivities_W_per_m_K": {"at 200 K": {"pure": 114, "with_defects": 38.4}, "at 400 K": {"pure": 41.8, "with_defects": 20.6}, "at 600 K": {"pure": 23.1, "with_defects": 14.1}, "with boundaries that limit free paths to 20 nm, at 300 K": {"pure": 5.05, "with_defects": 3.32}, "with boundaries that limit free paths to 100 nm, at 300 K": {"pure": 14.2, "with_defects": 6.76}, "with boundaries that limit free paths to 1000 nm, at 300 K": {"pure": 36.9, "with_defects": 14.4}}, "below_which_half_of_the_heat_is_carried_by_relaxation_times_at_300_K": {"frequency_THz": {"pure": 1.5}, "free_path_nm": {"pure": 620}}, "mean_scattering_rates_of_phonons_at_300_K_per_ns": {"0.5 THz": {"by_their_bonds_alone": 0.01, "in_the_pure_crystal": 1.2}, "1 THz": {"by_the_defects": 0.7, "by_their_bonds_alone": 0.58, "in_the_pure_crystal": 5.0}, "1.5 THz": {"by_the_defects": 19, "by_their_bonds_alone": 17, "in_the_pure_crystal": 5.9}, "2 THz": {"by_the_defects": 73, "by_their_bonds_alone": 72, "in_the_pure_crystal": 20}}}, "lowest_resonance": {"frequency_THz": 2.4}, "the_guest's_neighbours": [{"to": "4 P", "distance_Å": 2.44, "stretching_constant_eV_per_Å2": 1.9}, {"to": "6 In", "distance_Å": 3.17, "stretching_constant_eV_per_Å2": 2.1}], "principal_stiffnesses_against_moving_that_atom_alone_eV_per_Å2": {"Si": [6.8, 6.8, 6.8]}}, "HSE06": {"mean_conductivity_at_300_K_without_free_carriers_W_per_m_K": {"pure": 70.2, "1e17 per cm³": 69.9, "1e18 per cm³": 67.7, "1e19 per cm³": 54.8, "1e20 per cm³": 29.0, "1e21 per cm³": 14.7}, "defects_per_cm3_that_lower_it_by": {"a tenth": 3.4e+18, "half": 5.6e+19}, "with_1e20_defects_per_cm3": {"fall_at_300_K_percent": 59, "added_thermal_resistivity_at_300_K_m_K_per_kW": 20, "conductivity_at_300_K_with_part_of_the_scattering_W_per_m_K": {"the change of the bonds alone, as if the guest had no mass": 29.6}, "other_conductivities_W_per_m_K": {"at 200 K": {"pure": 124, "with_defects": 41.8}, "at 400 K": {"pure": 46.4, "with_defects": 22.6}, "at 600 K": {"pure": 26.5, "with_defects": 15.8}, "with boundaries that limit free paths to 20 nm, at 300 K": {"pure": 5.17, "with_defects": 3.44}, "with boundaries that limit free paths to 100 nm, at 300 K": {"pure": 14.8, "with_defects": 7.14}, "with boundaries that limit free paths to 1000 nm, at 300 K": {"pure": 39.8, "with_defects": 15.5}}, "below_which_half_of_the_heat_is_carried_by_relaxation_times_at_300_K": {"frequency_THz": {"pure": 1.6}, "free_path_nm": {"pure": 690}}, "mean_scattering_rates_of_phonons_at_300_K_per_ns": {"1 THz": {"in_the_pure_crystal": 4.9}, "1.5 THz": {"in_the_pure_crystal": 4.6}, "2 THz": {"in_the_pure_crystal": 17}}}, "lowest_resonance": {"frequency_THz": 2.5}, "the_guest's_neighbours": [{"to": "4 P", "distance_Å": 2.45, "stretching_constant_eV_per_Å2": 1.9}, {"to": "6 In", "distance_Å": 3.14, "stretching_constant_eV_per_Å2": 2.4}], "principal_stiffnesses_against_moving_that_atom_alone_eV_per_Å2": {"Si": [6.8, 6.8, 6.8]}}, "PBEsol": {"mean_conductivity_at_300_K_without_free_carriers_W_per_m_K": {"pure": 52.4, "1e17 per cm³": 52.3, "1e18 per cm³": 51.0, "1e19 per cm³": 42.2, "1e20 per cm³": 23.4, "1e21 per cm³": 12.3}, "defects_per_cm3_that_lower_it_by": {"a tenth": 4.2e+18, "half": 6.8e+19}, "with_1e20_defects_per_cm3": {"fall_at_300_K_percent": 55, "added_thermal_resistivity_at_300_K_m_K_per_kW": 24, "conductivity_at_300_K_with_part_of_the_scattering_W_per_m_K": {"the change of the bonds alone, as if the guest had no mass": 24.0}, "other_conductivities_W_per_m_K": {"at 200 K": {"pure": 97.6, "with_defects": 34.4}, "at 400 K": {"pure": 34.2, "with_defects": 18.0}, "at 600 K": {"pure": 18.5, "with_defects": 12.1}, "with boundaries that limit free paths to 20 nm, at 300 K": {"pure": 4.65, "with_defects": 3.09}, "with boundaries that limit free paths to 100 nm, at 300 K": {"pure": 12.4, "with_defects": 6.16}, "with boundaries that limit free paths to 1000 nm, at 300 K": {"pure": 30.6, "with_defects": 12.7}}, "below_which_half_of_the_heat_is_carried_by_relaxation_times_at_300_K": {"frequency_THz": {"pure": 1.4}, "free_path_nm": {"pure": 630}}, "mean_scattering_rates_of_phonons_at_300_K_per_ns": {"0.5 THz": {"in_the_pure_crystal": 1.5}, "1 THz": {"in_the_pure_crystal": 4.5}, "1.5 THz": {"by_the_defects": 36, "by_their_bonds_alone": 33, "in_the_pure_crystal": 9.6}, "2 THz": {"by_the_defects": 85, "by_their_bonds_alone": 85, "in_the_pure_crystal": 27}}}, "lowest_resonance": {"frequency_THz": 2.2}, "the_guest's_neighbours": [{"to": "4 P", "distance_Å": 2.44, "stretching_constant_eV_per_Å2": 2.2}, {"to": "6 In", "distance_Å": 3.14, "stretching_constant_eV_per_Å2": 2.1}], "principal_stiffnesses_against_moving_that_atom_alone_eV_per_Å2": {"Si": [6.8, 6.8, 6.8]}}}, "structure": {"host": {"cell_in_Å": {"r²SCAN": {"a": 5.947}, "HSE06": {"a": 5.922}, "PBEsol": {"a": 5.932}}, "sites_in_r²SCAN": [["In", "4a", 0.0, 0.0, 0.0], ["P", "4c", 0.25, 0.25, 0.25]], "starting_structure": "a measured one from the Crystallography Open Database"}, "the_guest's_place_in_r²SCAN_as_fractions_of_the_cell": [0.5, 0.0, 0.0], "nearby_atoms_in_r²SCAN_in_Å_from_the_guest_with_x_along_a_and_y_in_the_plane_of_a_and_b": [["Si", 0.0, 0.0, 0.0], ["P", -1.4, 1.41, 1.4], ["P", 1.41, -1.4, 1.4], ["P", -1.4, -1.4, -1.41], ["P", 1.41, 1.41, -1.41], ["In", -3.17, 0.0, 0.0], ["In", 0.0, 3.17, 0.0], ["In", 0.0, 0.0, 3.17], ["In", 0.0, -3.17, 0.0], ["In", 3.17, 0.0, 0.0], ["In", 0.0, 0.0, -3.17]]}, "notes": {"on all the methods": ["These values are for this defect alone, spread at random, with no clusters or precipitates. The higher concentrations may be far more than the crystal can dissolve.", "A charged defect comes with free carriers or with other defects that balance its charge, and their own scattering is left out, as is any heat that carriers conduct. For a shallow dopant, the free carriers can scatter more than the dopant does.", "The charge's pull on the ions is included only within the supercell. In 16 tests in r²SCAN, carrying it on to 11 Å by Coulomb's law typically raised the added resistivity by about 10% (from −4 to +21%), so it's probably a little low here, unless other charges screen that pull. The rates at the lowest frequencies typically rose by half, and at most nearly threefold, while some others fell. In 56 more tests it moved the lowest resonance by over 10% in about a tenth, and at most by a factor of two.", "Spin–orbit coupling is left out.", "In r²SCAN, the added resistivity at 1e20 per cm³ changes by 1.7% without the finest mesh of wavevectors, by relaxation times.", "The pure crystal's own force constants and scattering rates were calculated once beforehand, in 161 core-hours, which the runs below leave out.", "VASP prints its BRMIX warning once in a charged cell's first, rough run, since that starts from neutral atoms' density. That one is harmless."], "on PBEsol": ["Left free, it lost some of the symmetry of r²SCAN's structure in the small supercell, but gained under 1 meV by that. The single k-point lacks that symmetry too and is the likely cause, so it was relaxed again with the symmetry held, and that is the structure used."]}, "run_times": ["r²SCAN relaxation in VASP, 2 runs (65 to 217 atoms): 425 to 1,408 s each on 32 vCPUs (AMD EPYC).", "r²SCAN relaxation in VASP (65 atoms): 56 s on 16 vCPUs (Intel Xeon).", "r²SCAN force constants in VASP (65 atoms): 680 s on 16 vCPUs (AMD EPYC).", "the change in the force constants, and the supercell's stability, 4 runs: 1 to 2 s each on 4 vCPUs (AMD EPYC, Intel Xeon).", "r²SCAN force constants in VASP, 3 runs (217 atoms): 1,852 to 2,322 s each on 32 vCPUs (AMD EPYC).", "the T-matrix, and the Boltzmann equation in phono3py, 3 runs: 276 to 459 s each on 16 vCPUs (AMD EPYC, Intel Xeon).", "the scattering's phase shifts, for any resonances, 3 runs: 54 to 80 s each on 16 vCPUs (AMD EPYC, Intel Xeon).", "HSE06 relaxation in VASP (65 atoms): 283 s on 16 vCPUs (AMD EPYC).", "HSE06 force constants in VASP (65 atoms): 1,802 s on 16 vCPUs (AMD EPYC).", "PBEsol relaxation in VASP, 2 runs (65 atoms): 61 to 90 s each on 16 vCPUs (AMD EPYC).", "PBEsol force constants in VASP (65 atoms): 207 s on 16 vCPUs (AMD EPYC)."]}